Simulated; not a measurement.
{"formula": "Co3Ni", "space_group": "Imm2", "property": "magnetic ground state among collinear orders", "method": {"name": "r²SCAN", "program": "dft", "known_error": "On metals of V to Ni other than oxides and halides in our tests, it told rightly whether a magnet has a net moment or is an antiferromagnet in 82 of 96, made strong magnets' net moments 14% too large on average, and gave moments to 13 of 22 that have no magnetic order. Its competing phases and elements may have used any of our builds. Put on one zero, their energies agreed within 0.13 meV per atom in nine of ten, but about one magnetic run in fifty ended in another state."}, "notes": ["The moments are spins alone, and a site's is that within a sphere whose radius is about 0.4 of its atom's shortest bond.", "A label such as Co1 counts that element's sites, in the structure's order.", "Moments that are too large can reverse the polarisation's sign, as they do in iron.", "r²SCAN puts the magnetic metals Cr, Fe and Co too low in energy beside many of their compounds, so one that has been made can seem unstable, most of all where that element is among its competing phases.", "In our tests r²SCAN made most magnetic metals' net moments too large, a few by over half. A weak moment can be several times too large, and even a large one may not be real."], "caution": "Some of these results are doubtful; see the notes after them.", "values": {"magnetic_order": "ferromagnetic", "kind_of_order_is_decided_in_this_method": true, "net_moment_μB_per_formula_unit": 6.15, "magnetisation_T": 1.69, "site_moments_μB": {"Co1": 1.93, "Co2": 1.95, "Ni": 0.81}, "spin_polarisation_at_fermi_level_percent": -69, "list_of_orders": [{"order": "parallel spins", "energy_meV_per_magnetic_atom": 0}, {"order": "spins opposed in half of the Co1–Co2 pairs at 2.45 Å, none of the Co1–Co1 pairs at 2.45 Å and half of the Co2–Ni pairs at 2.46 Å (0.6 μB on Ni)", "energy_meV_per_magnetic_atom": 157}, {"order": "spins opposed in all of the Co1–Co2 pairs at 2.45 Å, none of the Co1–Co1 pairs at 2.45 Å and none of the Co2–Ni pairs at 2.46 Å (0.3 μB on Ni)", "energy_meV_per_magnetic_atom": 237}]}, "structure": {"cell": {"a": 2.448, "b": 8.028, "c": 4.326}, "sites": [["Co", "2a", 0, 0, 0], ["Co", "4d", 0, 0.2492, 0.3263], ["Ni", "2b", 0, 0.5, 1.0002]], "relaxed_in": "r²SCAN", "starting_structure": "a calculated one from the Alexandria database"}, "ground_state": {"method": "r²SCAN", "program": "dft", "energy_above_hull_meV_per_atom": 28}, "notes_on_the_results": {"notes": ["By their coarse meshes of k-points, the list's energies can be several meV off.", "The polarisation is averaged over about 0.1 eV, and is negative since it favours the minority spin.", "The crystal lies 28 meV per atom above another structure of this formula, one from the Materials Project in space group P6_3/mmc.", "This is the lowest state found from 14 collinear starts. The list's distances and energies, per Co or Ni atom, are from rougher runs with fewer k-points, on the structure relaxed from parallel spins. With the two compared states relaxed and with the full k-points, the best other state lies 134 meV per Co or Ni atom higher. The list leaves out further states, from +247 up."]}}